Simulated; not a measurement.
{"formula": "Nb3VSe6", "space_group": "P6_322", "property": "surface energy and work function", "of": {"face": "(1 0 -1 0)", "termination": "half a plane of Nb2Se4, with Nb2VSe4 at 1.75 Å beneath it as cut"}, "method": {"name": "r²SCAN on a slab", "program": "dft", "known_error": "In our r²SCAN tests on four faces of Fe and Ni, work functions were 0.25 to 1.0 eV too low, and Fe's mean surface energy matched measurement; other magnets' are untested."}, "notes": ["The slab was started in the crystal's magnetic order, and no other was tried at the face.", "The surface stress is rough: in our test on one face of a metal, it went from 0.8 to 1.9 N/m with the mesh and the thickness.", "The moments are sizes, for each element's outermost atoms, however deep those lie. Each is within a sphere whose radius is about 0.4 of its atom's shortest bond, so a change in that bond at the face changes the value by that alone.", "The cut leaves half of one plane on each side, and a face that ends in a whole plane can have very different values.", "The cut breaks 12.9 Nb–Se (2.60 to 2.61 Å) and 10.3 Nb–Nb (3.50 Å) bonds per nm², for the two new faces together.", "The slab is bare and stoichiometric. A learned potential (PET-OMat) chose its cut and starting positions, from which r²SCAN relaxed it. A reconstruction may have been missed, and no other thickness was tried.", "The remaining notes are on the crystal's structure and ground state.", "Without a U, r²SCAN can turn an insulating sulfide or selenide with moments into a metal, as r²SCAN did GaV₄S₈ in our tests, though most such metals had no gap in HSE06 either.", "r²SCAN can give a metal moments that are too large, or that the real one lacks, and can choose the wrong order."], "caution": "The crystal's structure or ground state is in some doubt; see the notes after the results.", "structure": {"cell": {"a": 6.056, "c": 12.797}, "sites": [["Nb", "2a", 0, 0, 0], ["Nb", "4f", "1/3", "2/3", 0.5001], ["V", "2c", "1/3", "2/3", 0.25], ["Se", "12i", 0.002, 0.3327, 0.8706]], "relaxed_in": "r²SCAN", "starting_structure": "a calculated one from the Materials Project", "slab": {"atoms": 40, "thickness_A": 10.5, "surface_cell": {"a": 6.06, "b": 12.8, "gamma": 90.0}}}, "values": {"surface_energy_J_per_m2": 1.25, "work_function_eV": 4.7, "tensile_surface_stress_averaged_over_directions_N_per_m": 0.6, "outer_atoms_move_out_from_slab_middle_A": {"Nb": -0.54, "Se": {"least": 0.0, "greatest": 0.35}}, "moment_within_spheres_of_topmost_atoms_μB": {"V": 2.15}, "their_moment_within_spheres_in_the_crystal_μB": {"V": 1.97}}, "ground_state": {"method": "r²SCAN", "program": "dft", "energy_above_hull_meV_per_atom": 0, "magnetic_order": "ferromagnetic", "kind_of_order_is_decided_in_this_method": false}, "notes_on_the_results": {"notes": ["Another cut of this face gives 1.36 J/m², as the mean of its two sides.", "Another cut of this face gives 1.34 J/m².", "The remaining notes are on the crystal's structure and ground state.", "The magnetic order is undecided, since the lowest states are too close to rank with confidence."]}, "run_times": {"this_property": ["The learned potential PET-OMat, first guess at the structure, which DFT may not use (20 atoms): 15 s on 4 vCPUs (AMD EPYC).", "The learned potential PET-OMat, screening and relaxations of candidate slabs, 3 runs (at most 96 atoms): from 33 s (1 face) to 2.0 min (9 faces) on 16 vCPUs, summing to 3.5 min.", "r²SCAN relaxation in a fixed cell, 7 runs (spin-polarised, cell with vacuum): from 74 s (20 atoms, 36 k-points, 4 steps) to 14 min (60 atoms, 18 k-points, 8 steps) on 16 vCPUs (Intel Xeon), summing to 47 min.", "r²SCAN single point, 11 runs (spin-polarised): from 53 s (20 atoms, 81 k-points, cell with vacuum) to 9.8 min (60 atoms, 36 k-points, cell with vacuum) on 16 vCPUs (Intel Xeon), summing to 55 min.", "Together these used 28 vCPU-hours.", "These runs were for 7 cuts of its faces together."]}}